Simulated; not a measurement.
{"formula": "CaV2O6", "space_group": "Pmn2_1", "property": "elastic stiffness", "method": {"name": "r²SCAN, from the stresses under small strains with the atoms relaxed, at 0 K", "program": "dft", "known_error": "In our tests of r²SCAN on semiconductors and insulators without moments, the bulk modulus was typically 6% from the measured one (167 crystals), and the shear modulus 4%, mostly too high (57)."}, "notes": ["The remaining notes are on the crystal's structure and ground state.", "In our tests on thirteen oxides of pentavalent V, the gap in r²SCAN was from 13% narrower than the measured one to 30% wider, and more often wider."], "caution": "Some of these results are doubtful; see the notes after them.", "values": {"bulk_modulus_GPa": null, "shear_modulus_GPa": null, "young_modulus_GPa": null, "poisson_ratio": null, "elastically_stable": null, "elastic_constants_GPa": null, "density_g_per_cm3": 3.26}, "structure": {"cell": {"a": 6.465, "b": 6.108, "c": 6.136}, "sites": [["Ca", "2a", 0, 0.1577, 0], ["V", "4b", 0.2493, 0.7, 0.0089], ["O", "2a", 0, 0.2473, 0.6306], ["O", "2a", 0, 0.7733, 0.1224], ["O", "4b", 0.2429, 0.1303, 0.2984], ["O", "4b", 0.242, 0.45, 0.9119]], "relaxed_in": "r²SCAN", "starting_structure": "a calculated one from the Alexandria database"}, "ground_state": {"method": "r²SCAN", "program": "dft", "energy_above_hull_meV_per_atom": 72, "magnetic_order": "none"}, "notes_on_the_results": {"notes": ["A strain of about 1% moves atoms by up to 0.18 Å, too far for the stresses to be taken as linear in it, so there are no reliable elastic constants. The crystal is very soft along that motion, or unstable. Atoms of the site O4, counting that element's sites in the structure's order, move furthest, one of them roughly along c, under the strain ε₂ = −1%, ε₅ = +1.5% (x along a and y in the plane of a and b).", "A linear fit to the stresses all the same gives, in GPa, C₁₁ = 179, C₁₂ = 68.7, C₁₃ = 67.0, C₂₂ = 79.7, C₂₃ = 24.6, C₃₃ = 51.4, C₄₄ = 5.1, C₅₅ = −21.7, C₆₆ = 37.3 (atoms relaxed under strains of about 1%, x along a and y in the plane of a and b). By those the crystal would be mechanically unstable, but such a fit can't show that it is. These numbers may be far off, and don't count as results.", "The remaining notes are on the crystal's structure and ground state.", "The crystal lies 72 meV per atom above another structure of this formula, one from the Materials Project in space group C2/m."]}, "run_times": {"this_property": ["r²SCAN relaxation in a fixed cell for the elastic constants, 6 runs (18 atoms, 96 k-points): from 26 s to 50 s (both of those: 6 steps) on 16 vCPUs (Intel Xeon), summing to 3.7 min."]}}